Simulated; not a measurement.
{"formula": "Ba2InRuO6", "space_group": "P-3m1", "property": "core-level shift in X-ray photoemission", "of": {"line": "Ba 3d", "reference": "barium, in space group 229"}, "method": {"name": "r²SCAN without spin–orbit coupling, with a core electron taken out of one atom in a supercell of 120 atoms, and the valence electrons relaxed (ΔSCF). Our own script subtracts the reference crystal's result", "program": "VASP 6.6.1, with our DFT code and pydefect 0.10.1 for a charged supercell's images", "known_error": "Our only tests on magnets were ten lines of Fe, Co, Ni, NiO, Co₃Sn₂S₂, CuBi₂O₄ and VN (to which r²SCAN gives moments), of which divalent Cu's lay 1.5 eV below the measured one, and the others from 0.7 below to 0.4 above, while in ionic oxides without moments most lines were about 1 eV too high."}, "notes": ["The spins were started in the crystal's antiferromagnetic order. The reference, barium, is calculated with no moments allowed, so any shift includes what the moments themselves do.", "The hole leaves the supercell charged. The screening part includes a correction of +0.27 eV for its periodic images, with the electrons' permittivity of 5.9 to 6.3 that our DFT code gives in PBEsol+U.", "Counted from the valence band's top, as the known error's measurements of such crystals are too, a shift tells as much of that top as of the atom's charge. Counted from the Fermi level, as most spectra are, the line would lie higher by up to that top's real distance from the conduction band. The top is r²SCAN's, whose error differs between kinds of state, so a small shift between two crystals with unlike tops may be the functional's.", "The sites of Ba are numbered as the structure lists them, and a value without a site is the mean over its atoms.", "A positive shift is a higher binding energy than the reference's. The initial-state part is from the level's depth in the ground state, and the screening part is positive where the hole is screened less well than in the reference. Satellites, vibrations and surfaces are left out.", "The level's depth is from the crystal's own cell, and the screening part from two runs of the supercell with the same settings, with the hole and without. There the hole's atom is a species of its own, and the others may have softer PAW files.", "The reference was calculated at its measured structure.", "The remaining notes are on the crystal's structure and ground state.", "A real form can lie above another if it is made at high pressure or temperature. DFT can also misrank two forms, as r²SCAN puts rutile above anatase, and hcp Co above bcc.", "r²SCAN can choose the wrong magnetic order, or give one to a crystal that really has none."], "caution": "The crystal's structure or ground state is in some doubt; see the notes after the results.", "values": {"binding_energy_from_the_valence_band_top_eV": 778.73, "binding_energy_shift_eV": -1.77, "initial_state_part_eV": -3.47, "screening_part_eV": 1.71, "binding_energy_from_the_valence_band_top_by_site_eV": {"Ba1": 778.59, "Ba2": 778.48, "Ba3": 779.13}, "binding_energy_shift_by_site_eV": {"Ba1": -1.91, "Ba2": -2.02, "Ba3": -1.37}, "initial_state_part_by_site_eV": {"Ba1": -3.6, "Ba2": -3.75, "Ba3": -3.07}, "screening_part_by_site_eV": {"Ba1": 1.69, "Ba2": 1.73, "Ba3": 1.7}, "counted_from": "the valence band's top", "reference_counted_from": "the Fermi level"}, "structure": {"cell": {"a": 5.862, "c": 14.509}, "sites": [["Ba", "2c", 0, 0, 0.2473], ["Ba", "2d", "1/3", "2/3", 0.0946], ["Ba", "2d", "1/3", "2/3", 0.4019], ["In", "1a", 0, 0, 0], ["In", "2d", "1/3", "2/3", 0.6514], ["Ru", "1b", 0, 0, 0.5], ["Ru", "2d", "1/3", "2/3", 0.8431], ["O", "6i", 0.1561, 0.8439, 0.5778], ["O", "6i", 0.1728, 0.8272, 0.9155], ["O", "6i", 0.513, 0.487, 0.2427]], "relaxed_in": "r²SCAN", "starting_structure": "a measured one from the Crystallography Open Database"}, "ground_state": {"method": "r²SCAN", "program": "our DFT code", "energy_above_hull_meV_per_atom": 29, "magnetic_order": "antiferromagnetic"}, "notes_on_the_results": {"notes": ["The remaining notes are on the crystal's structure and ground state.", "The crystal lies 29 meV per atom above another structure of this formula, one from Alexandria in space group Fm-3m.", "Without a U, the gap in r²SCAN of a compound with moments on an open d shell can be several times too narrow.", "The ground state leaves out spin–orbit coupling, which is strong on Ru, and can change or remove the moments, and with them the order and any gap."]}, "run_times": {"this_property": ["Our DFT code, PBEsol+U DFPT permittivity and Born charges with their ground state (60 atoms, 24 k-points, 64-point k-mesh for the field's response in a reduced basis, spin-polarised): 51 min on 32 vCPUs (Intel Xeon).", "pydefect, image-charge correction: 2 s on 4 vCPUs (AMD EPYC).", "Its runs, timed or not, include those on its reference."]}}